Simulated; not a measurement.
{"formula": "Ho6Mn23", "space_group": "Fm-3m", "property": "Bader charges", "method": {"name": "r²SCAN, with Bader's analysis of the density", "program": "our DFT code", "known_error": "In our tests on ten compounds of lanthanides with 4f in the core, our DFT code's charge on the lanthanide was 0.03 to 0.08 e higher than VASP's, and no other element's differed by more."}, "notes": ["Sites are numbered by element in the order of the structure's list, and are given only where an element's atoms differ by 0.05 e or more.", "A Bader charge is not an oxidation state: in a salt it's usually smaller, and in an alloy it also counts how the atoms share the space.", "Our own script averages the atoms' charges, and gives any maximum of the density on a bond between two like atoms of a non-metal or metalloid to those atoms.", "Electrons between the atoms, as in an electride, count as an atom's unless the density has a maximum there.", "The remaining notes are on the crystal's structure and ground state.", "Ho is calculated as trivalent, with its 4f electrons held in the core, so their moment and levels are left out. Its PAW file is pslibrary's, regenerated with an added f projector that was set by agreement with VASP.", "r²SCAN can give a metal moments that are too large, or that the real one lacks, and can choose the wrong order.", "r²SCAN's large moments on Mn made several metals' volumes over 5% too large in our tests."], "caution": "The crystal's structure or ground state is in some doubt; see the notes after the results.", "structure": {"cell": {"a": 12.677}, "sites": [["Ho", "24e", 0.296, 0, 0], ["Mn", "4a", 0, 0, 0], ["Mn", "24d", 0, 0.25, 0.25], ["Mn", "32f", 0.1197, 0.1197, 0.1197], ["Mn", "32f", 0.3224, 0.3224, 0.3224]], "relaxed_in": "r²SCAN", "starting_structure": "a measured one from the Crystallography Open Database"}, "values": {"mean_charges_e": {"Ho": 1.25, "Mn": -0.32}, "charges_of_unlike_sites_e": {"Mn1": -0.51, "Mn2": -0.5, "Mn3": -0.1, "Mn4": -0.38}, "mean_basin_volumes_Å3": {"Ho": 19.5, "Mn": 17.0}, "electrons_outside_the_atoms_per_formula_unit": 0.13}, "ground_state": {"method": "r²SCAN", "program": "our DFT code", "energy_above_hull_meV_per_atom": 0, "magnetic_order_without_4f_moments": "ferrimagnetic"}, "notes_on_the_results": {"notes": ["The density has maxima away from the nuclei, whose 0.13 electrons per formula unit belong to no atom.", "The remaining notes are on the crystal's structure and ground state.", "Its volume ends 8% larger than in the measured structure from which it began, which is beyond the usual error."]}, "run_times": {"this_property": ["Our DFT code, r²SCAN single point with Bader charges (29 atoms, 6×6×6 k-mesh, spin-polarised): 70 s on 16 vCPUs (Intel Xeon)."]}}